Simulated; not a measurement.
{"series": "XPS lines: the O vacancy in a stack of HfO₂ on Si(001), by its depth at interface 1, the upper (001) face of Si under HfO₂", "what_changes": "its depth. The atom with the hole differs too, as each member says", "about": "These values are gathered from the members' own records, and the series may have further members that aren't given here. A pair of members is compared in the methods that have both. The methods disagree on it if two put it in opposite orders, each by more than any stated margin, and it's otherwise too close to tell if one is within that margin. Signs are counted likewise. A percentage is null where the mean size is within the margin. Agreement between methods doesn't show that they're right.", "quantities": [{"quantity": "the change that the defect makes in an atom's Hf 4f binding energy, in eV, with the defect in charge 0", "methods_and_checks": ["XPS binding energies by ΔSCF in VASP 6.6.1, with plane waves to 420 eV and PAW potentials, in the screened hybrid HSE06, the meta-GGA r²SCAN and the GGA PBEsol, each self-consistent. A binding energy is the total energy with one core electron taken from one atom, less the ground state's, with the atoms held. The valence electrons relax about the hole. The hole is spherical and has no spin, and the other core electrons are frozen, so there are no multiplets, spin–orbit splittings, satellites or widths. The structures were relaxed beforehand in our DFT code's HSE06. The runs have the one k-point (¼, ¼, ¼). The electron leaves the cell, and the hole's periodic images are removed by this study's own solution of Komsa and Pasquarello's model, with the layers' calculated optical permittivities. That leaves a lone hole at its nearest interface, with the thick layer on each side going on for ever, and with any layer of under 8.5 Å between them as it is. No layer has free carriers. The defect has the lowest form that a search found near its site, from starts that were built by rule or proposed by learned potentials. It's named as it was built, and its bonds show what it became. Only a few of the added and near atoms have a hole. Most near ones were picked for a bond to an added atom or for the largest change of their potential in our DFT code, so they aren't typical. Each charge has the spin that a search for lower electronic states found in our DFT code, and keeps it with the hole. Of the charges that stayed at the defect, those given are up to three that HSE06 has lowest as the Fermi level crosses the gap of Si, with the one at its top, and the neutral one of a bare O vacancy. None under −4 was tried, and those over +4 only for some impurities and added protons. The defect's own images are removed by that model too, with static permittivities, and its cell is lined up with the clean stack at the far atoms. Each binding energy is calculated as a difference from the same line in a gas. A shift uses no measured value. The valence edge of Si is its bulk's, at the layer's middle in the clean stack, in each functional's own bands, and a crystal's includes spin–orbit coupling. Its distance from this cell's last filled level is our DFT code's, with r²SCAN's for PBEsol. A measurement from the Fermi level is higher by that level's height over the edge. Against measurements, this study's HSE06 values (r²SCAN's at metals) were off on average by 0.32 eV (28.4%) in 55 shifts of atoms at interfaces or defects (with the right sign in 50 of the 51 of 0.3 eV or more), 0.33 eV (12.1%) in 16 shifts between layers (with the right sign in 16 of the 16 of 0.3 eV or more) and 0.42 eV (42% of a typical shift of 1 eV) in 38 lines counted from another element's or from a metal's Fermi level. Our marks are 25% with nine right signs in ten for each of the first two groups, and 0.5 eV for the third. By those, the first misses. Without GeO₂'s values, whose miss led us to change Ge's PAW file, the first group was 0.29 eV (26.6%) off, and the first misses. 49 more measured values have no calculated one. A measured peak's assignment to a bonding is itself often inferred, and some were measured on another shell, as Ga's and Ge's 3d. As a test of the frozen core, HSE06's shifts between gas molecules were set against all-electron ΔSCF in PySCF: Hf 4f was, on average over 3 shifts, 0.29 eV (21%) too large. Each value is one atom's, in one small model, and atoms of one bonding differ by a few tenths of an eV in a glass. The core is frozen but for the hole."], "members": [{"member": "a vacancy of O (built at O109), 1.0 Å into the amorphous HfO₂ from interface 1: Hf141, 1.9 Å from the defect's centre, with bonds to five O and one Si", "HSE06": 0.09, "r²SCAN": 0.08, "PBEsol": 0.11}, {"member": "a vacancy of O (built at O226), 2.7 Å into the amorphous HfO₂ from interface 1: Hf224, 2.1 Å from the defect's centre, with bonds to five O", "HSE06": -0.52, "r²SCAN": -0.49}, {"member": "a vacancy of O (built at O201), 5.3 Å into the amorphous HfO₂ from interface 1: Hf156, 2.1 Å from the defect's centre, with bonds to six O", "HSE06": -0.55, "r²SCAN": -0.52, "PBEsol": -0.41}]}, {"quantity": "the change that the defect makes in an atom's O 1s binding energy, in eV, with the defect in charge 0", "methods_and_checks": ["XPS binding energies by ΔSCF in VASP 6.6.1, with plane waves to 420 eV and PAW potentials, in the screened hybrid HSE06, the meta-GGA r²SCAN and the GGA PBEsol, each self-consistent. A binding energy is the total energy with one core electron taken from one atom, less the ground state's, with the atoms held. The valence electrons relax about the hole. The hole is spherical and has no spin, and the other core electrons are frozen, so there are no multiplets, spin–orbit splittings, satellites or widths. The structures were relaxed beforehand in our DFT code's HSE06. The runs have the one k-point (¼, ¼, ¼). The electron leaves the cell, and the hole's periodic images are removed by this study's own solution of Komsa and Pasquarello's model, with the layers' calculated optical permittivities. That leaves a lone hole at its nearest interface, with the thick layer on each side going on for ever, and with any layer of under 8.5 Å between them as it is. No layer has free carriers. The defect has the lowest form that a search found near its site, from starts that were built by rule or proposed by learned potentials. It's named as it was built, and its bonds show what it became. Only a few of the added and near atoms have a hole. Most near ones were picked for a bond to an added atom or for the largest change of their potential in our DFT code, so they aren't typical. Each charge has the spin that a search for lower electronic states found in our DFT code, and keeps it with the hole. Of the charges that stayed at the defect, those given are up to three that HSE06 has lowest as the Fermi level crosses the gap of Si, with the one at its top, and the neutral one of a bare O vacancy. None under −4 was tried, and those over +4 only for some impurities and added protons. The defect's own images are removed by that model too, with static permittivities, and its cell is lined up with the clean stack at the far atoms. Each binding energy is calculated as a difference from the same line in a gas, and put on an absolute scale by the measured O 1s at 539.9 eV in H₂O (as given in Huang, J. Chem. Theory Comput., 20, 7990, 2024). A shift uses no measured value. The valence edge of Si is its bulk's, at the layer's middle in the clean stack, in each functional's own bands, and a crystal's includes spin–orbit coupling. Its distance from this cell's last filled level is our DFT code's, with r²SCAN's for PBEsol. A measurement from the Fermi level is higher by that level's height over the edge. Against measurements, this study's HSE06 values (r²SCAN's at metals) were off on average by 0.32 eV (28.4%) in 55 shifts of atoms at interfaces or defects (with the right sign in 50 of the 51 of 0.3 eV or more), 0.33 eV (12.1%) in 16 shifts between layers (with the right sign in 16 of the 16 of 0.3 eV or more) and 0.42 eV (42% of a typical shift of 1 eV) in 38 lines counted from another element's or from a metal's Fermi level. Our marks are 25% with nine right signs in ten for each of the first two groups, and 0.5 eV for the third. By those, the first misses. Without GeO₂'s values, whose miss led us to change Ge's PAW file, the first group was 0.29 eV (26.6%) off, and the first misses. 49 more measured values have no calculated one. A measured peak's assignment to a bonding is itself often inferred, and some were measured on another shell, as Ga's and Ge's 3d. Of the shifts in the first two groups, O's 12 were 0.50 eV (32.1%) off. As a test of the frozen core, HSE06's shifts between gas molecules were set against all-electron ΔSCF in PySCF: O 1s was, on average over 15 shifts, 0.02 eV (1%) off. Each value is one atom's, in one small model, and atoms of one bonding differ by a few tenths of an eV in a glass. The core is frozen but for the hole."], "members": [{"member": "a vacancy of O (built at O109), 1.0 Å into the amorphous HfO₂ from interface 1: O105, 2.3 Å from the defect's centre, with bonds to two Si and one Hf", "HSE06": -0.06, "r²SCAN": -0.08, "PBEsol": -0.07}, {"member": "a vacancy of O (built at O109), 1.0 Å into the amorphous HfO₂ from interface 1: O145, 4.1 Å from the defect's centre, with bonds to four Hf", "HSE06": 0.02, "r²SCAN": 0.02, "PBEsol": 0.04}, {"member": "a vacancy of O (built at O226), 2.7 Å into the amorphous HfO₂ from interface 1: O132, 2.6 Å from the defect's centre, with bonds to four Hf", "HSE06": -0.03, "r²SCAN": -0.02, "PBEsol": 0.0}, {"member": "a vacancy of O (built at O226), 2.7 Å into the amorphous HfO₂ from interface 1: O173, 4.5 Å from the defect's centre, with bonds to three Hf", "HSE06": 0.01, "r²SCAN": 0.01, "PBEsol": 0.01}, {"member": "a vacancy of O (built at O226), 2.7 Å into the amorphous HfO₂ from interface 1: O177, 2.4 Å from the defect's centre, with bonds to three Hf", "HSE06": 0.07, "r²SCAN": 0.08, "PBEsol": 0.1}, {"member": "a vacancy of O (built at O201), 5.3 Å into the amorphous HfO₂ from interface 1: O128, 2.4 Å from the defect's centre, with bonds to two Hf", "HSE06": -0.25, "r²SCAN": -0.22, "PBEsol": -0.2}, {"member": "a vacancy of O (built at O201), 5.3 Å into the amorphous HfO₂ from interface 1: O199, 2.6 Å from the defect's centre, with bonds to three Hf", "HSE06": 0.02, "r²SCAN": 0.03, "PBEsol": 0.04}, {"member": "a vacancy of O (built at O201), 5.3 Å into the amorphous HfO₂ from interface 1: O214, 2.5 Å from the defect's centre, with bonds to four Hf", "HSE06": 0.02, "r²SCAN": 0.03, "PBEsol": 0.06}], "agreement": {"margin": 0.1, "all methods": {"on_each_member's_sign": {"agree": 1, "disagree": 0, "too_close_to_tell": 7}, "on_each_pair's_order": {"agree": 8, "disagree": 0, "too_close_to_tell": 20}}, "r²SCAN against HSE06": {"on_each_member's_sign": {"agree": 1, "disagree": 0, "too_close_to_tell": 7}, "on_each_pair's_order": {"agree": 8, "disagree": 0, "too_close_to_tell": 20}, "mean_difference": 0.00625, "mean_absolute_difference_as_percent_of_the_mean_size": null, "mean_absolute_difference_in_changes_between_members_as_percent_of_their_mean_size": null}, "PBEsol against HSE06": {"on_each_member's_sign": {"agree": 1, "disagree": 0, "too_close_to_tell": 7}, "on_each_pair's_order": {"agree": 8, "disagree": 0, "too_close_to_tell": 20}, "mean_difference": 0.0225, "mean_absolute_difference_as_percent_of_the_mean_size": null, "mean_absolute_difference_in_changes_between_members_as_percent_of_their_mean_size": null}}}, {"quantity": "the change that the defect makes in an atom's O 1s binding energy, in eV, with the defect in charge +2", "methods_and_checks": ["XPS binding energies by ΔSCF in VASP 6.6.1, with plane waves to 420 eV and PAW potentials, in the screened hybrid HSE06, the meta-GGA r²SCAN and the GGA PBEsol, each self-consistent. A binding energy is the total energy with one core electron taken from one atom, less the ground state's, with the atoms held. The valence electrons relax about the hole. The hole is spherical and has no spin, and the other core electrons are frozen, so there are no multiplets, spin–orbit splittings, satellites or widths. The structures were relaxed beforehand in our DFT code's HSE06. The runs have the one k-point (¼, ¼, ¼). The electron leaves the cell, and the hole's periodic images are removed by this study's own solution of Komsa and Pasquarello's model, with the layers' calculated optical permittivities. That leaves a lone hole at its nearest interface, with the thick layer on each side going on for ever, and with any layer of under 8.5 Å between them as it is. No layer has free carriers. The defect has the lowest form that a search found near its site, from starts that were built by rule or proposed by learned potentials. It's named as it was built, and its bonds show what it became. Only a few of the added and near atoms have a hole. Most near ones were picked for a bond to an added atom or for the largest change of their potential in our DFT code, so they aren't typical. Each charge has the spin that a search for lower electronic states found in our DFT code, and keeps it with the hole. Of the charges that stayed at the defect, those given are up to three that HSE06 has lowest as the Fermi level crosses the gap of Si, with the one at its top, and the neutral one of a bare O vacancy. None under −4 was tried, and those over +4 only for some impurities and added protons. The defect's own images are removed by that model too, with static permittivities, and its cell is lined up with the clean stack at the far atoms. Each binding energy is calculated as a difference from the same line in a gas, and put on an absolute scale by the measured O 1s at 539.9 eV in H₂O (as given in Huang, J. Chem. Theory Comput., 20, 7990, 2024). A shift uses no measured value. The valence edge of Si is its bulk's, at the layer's middle in the clean stack, in each functional's own bands, and a crystal's includes spin–orbit coupling. Its distance from this cell's last filled level is our DFT code's, with r²SCAN's for PBEsol. A measurement from the Fermi level is higher by that level's height over the edge. Against measurements, this study's HSE06 values (r²SCAN's at metals) were off on average by 0.32 eV (28.4%) in 55 shifts of atoms at interfaces or defects (with the right sign in 50 of the 51 of 0.3 eV or more), 0.33 eV (12.1%) in 16 shifts between layers (with the right sign in 16 of the 16 of 0.3 eV or more) and 0.42 eV (42% of a typical shift of 1 eV) in 38 lines counted from another element's or from a metal's Fermi level. Our marks are 25% with nine right signs in ten for each of the first two groups, and 0.5 eV for the third. By those, the first misses. Without GeO₂'s values, whose miss led us to change Ge's PAW file, the first group was 0.29 eV (26.6%) off, and the first misses. 49 more measured values have no calculated one. A measured peak's assignment to a bonding is itself often inferred, and some were measured on another shell, as Ga's and Ge's 3d. Of the shifts in the first two groups, O's 12 were 0.50 eV (32.1%) off. As a test of the frozen core, HSE06's shifts between gas molecules were set against all-electron ΔSCF in PySCF: O 1s was, on average over 15 shifts, 0.02 eV (1%) off. Each value is one atom's, in one small model, and atoms of one bonding differ by a few tenths of an eV in a glass. The core is frozen but for the hole."], "members": [{"member": "a vacancy of O (built at O226), 2.7 Å into the amorphous HfO₂ from interface 1: O132, 2.5 Å from the defect's centre, with bonds to four Hf", "note": "With the defect in charge +2, O177 lies 1.6 Å from its own site in the clean stack; 6 bonds beyond the defect's own atoms have formed or broken, so the changes include a rearrangement of the stack."}, {"member": "a vacancy of O (built at O226), 2.7 Å into the amorphous HfO₂ from interface 1: O173, 3.7 Å from the defect's centre, with bonds to three Hf", "note": "With the defect in charge +2, O177 lies 1.6 Å from its own site in the clean stack; 6 bonds beyond the defect's own atoms have formed or broken, so the changes include a rearrangement of the stack."}, {"member": "a vacancy of O (built at O226), 2.7 Å into the amorphous HfO₂ from interface 1: O177, 1.0 Å from the defect's centre, with bonds to two Hf", "note": "With the defect in charge +2, O177 lies 1.6 Å from its own site in the clean stack; 6 bonds beyond the defect's own atoms have formed or broken, so the changes include a rearrangement of the stack.", "PBEsol": 0.3}, {"member": "a vacancy of O (built at O201), 5.3 Å into the amorphous HfO₂ from interface 1: O128, 2.6 Å from the defect's centre, with bonds to three Hf", "note": "With the defect in charge +2, the defect has rebonded, and left the site at which it was built; O214 lies 2.2 Å from its own site in the clean stack; O214 has moved onto the site of O201; 4 bonds beyond the defect's own atoms have formed or broken, so the changes include a rearrangement of the stack.", "HSE06": 0.52, "r²SCAN": 0.51, "PBEsol": 0.48}, {"member": "a vacancy of O (built at O201), 5.3 Å into the amorphous HfO₂ from interface 1: O199, 2.7 Å from the defect's centre, with bonds to three Hf", "note": "With the defect in charge +2, the defect has rebonded, and left the site at which it was built; O214 lies 2.2 Å from its own site in the clean stack; O214 has moved onto the site of O201; 4 bonds beyond the defect's own atoms have formed or broken, so the changes include a rearrangement of the stack.", "HSE06": 0.66, "r²SCAN": 0.64, "PBEsol": 0.59}, {"member": "a vacancy of O (built at O201), 5.3 Å into the amorphous HfO₂ from interface 1: O214, 0.4 Å from the defect's centre, with bonds to three Hf", "note": "With the defect in charge +2, the defect has rebonded, and left the site at which it was built; O214 lies 2.2 Å from its own site in the clean stack; O214 has moved onto the site of O201; 4 bonds beyond the defect's own atoms have formed or broken, so the changes include a rearrangement of the stack.", "HSE06": 0.55, "PBEsol": 0.49}]}]}